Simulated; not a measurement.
{"property": "capture of carriers at a defect's level", "host": "α-quartz SiO₂", "formula": "SiO2", "space_group": "P3_221", "defect": "Y on a site of Si", "symbol": "Y_Si", "level": "(+1/0)", "series": ["Capture at the levels of Y_Si in α-quartz SiO₂", "Capture at the (+1/0) level of Y_Si in α-quartz SiO₂, alone and with a neighbouring defect", "Capture at the (+1/0) level of defects on a site of Si in α-quartz SiO₂", "Capture at the (+1/0) level of Y on a cation's site, in several hosts"], "method": "Every value is calculated by DFT, and not measured, in our plane-wave PAW DFT code. Each is under its method's name: the screened hybrid HSE06; DD-r²SCAN, which is r²SCAN with a share of 1/ε∞ = 0.417 of unscreened exact exchange; the middle-range hybrid HISS; or plain r²SCAN, whose gap is too narrow. The cell has 144 sites, on r²SCAN's lattice, with one mean-value k-point and smooth cutoffs centred on 510 eV (HSE06 and HISS) and 540 eV (DD-r²SCAN and r²SCAN). Each charge's start came from a search of many sites, shapes and spins in r²SCAN and HSE06. HSE06 relaxed those starts. To find two states that a downhill path joins, one charge's structure is then given the other charge and relaxed. Each method relaxed both states at those spins, and followed each along the line through the minima, with closed shells kept unpolarised. Lower electronic states were searched for at both minima's structures, and not at the other points. The points take a looser SCF tolerance than the default, which moved a test's energy by under 0.2 meV. Where the carrier leaves its orbital on the defect, the difference of the two curves is extended as a straight line. Levels have Kumagai and Oba's correction (Phys. Rev. B 89, 195205), and count from that method's own band edges. The ions beyond the cell are added, as a second vibration that a point charge displaces, to the relaxation energies, Huang–Rhys factors, light, barriers and cross-sections. Cross-sections follow Alkauskas, Yan and Van de Walle (Phys. Rev. B 90, 075202), on each method's anharmonic curves. All take HSE06's electron–phonon coupling with the bands within 26 meV of the edge, uncorrected for the cell's charge, and a point charge's Sommerfeld factor at HSE06's harmonic mean mass. That analysis is by our own code. There is no spin–orbit coupling, dispersion term, vibrational entropy or narrowing of the gap by vibrations.", "lab_check": {"result": "This kind missed most of the marks that were set before it was compared with measurements. Only its levels passed. The figures are HSE06's, mostly for Si, Ge and GaN, and no gate oxide or silicon nitride was checked.", "levels": "Passed in HSE06 and DD-r²SCAN, and missed in the other two. 55 of 57 were found, and missed by 0.13 eV on average (10% of the gap), and by up to 0.67. DD-r²SCAN's missed by 0.13, HISS's by 0.18 and r²SCAN's by 0.28. Differences within a host missed by 0.14 eV, which is 90% of their mean size, though those over 0.2 eV had the right sign in 93% of pairs. The only three in oxides (Ga₂O₃ and ZnO) were all about 0.4 eV too shallow (34 to 71% of their depth). HSE06's gaps of GaN and AlN are 8% too narrow, and the other hybrids' 5 to 16% too wide. Oxides' gaps may be further off.", "relaxation_energies": "Missed. 20 were too large by 0.17 eV on average (53% of the measured mean), as an offset and not a factor, and the other hybrids' were larger still. In GaN about 0.07 eV of that comes from how the measured ones are defined. Changes within a host were good to 28%, and those over 0.1 eV had the right sign in 96% of pairs. Ten phonon energies were 37% too low, largely as they leave out the ions beyond the cell.", "light": "Missed. All 16 energies were too low, by 0.45 eV on average (17%; DD-r²SCAN's missed by 12% and HISS's by 11%) and by up to 1.3 in ZnO, though changes over 0.2 eV within a host all had the right sign. Ten widths in GaN were within 11% on average, but their order was unreliable.", "cross_sections": "Missed badly. 30 of 44 got a value. The 16 that release under three times their relaxation energy were off by a median factor of 10, and by up to 10⁵. The other 14 were off by a median factor of about 6,000, and by up to 10¹⁰ or more, nearly all too low, as were all 7 at attractive centres.", "barriers": "Missed. The cross-sections' own had a value for only 11, which missed by 0.02 eV on average, or as much as their size. Of the 16 classical barriers on the curves, 8 were under 0.1 eV, and the rest were 0.12 to 2.3 eV. So a high barrier or a small cross-section here doesn't show that the real capture is slow."}, "known_error": "A random sample, of 69 levels of 25 defects, was repeated in HSE06 in a cell about twice as large, at one k-point. In gaps over 2 eV the levels moved by 0.3% of the gap on average, the relaxation energies by 1.5% of their mean and the barriers by 5% of theirs. In narrower gaps those were 1.3%, 7% and 27%, the last mostly in a few cases. Cross-sections typically moved under twofold, but at worst by over 10⁵ (in Ge). By the later, fuller set of those repeats, about one in nine distances between the minima, and one in seven Huang–Rhys factors, moved by 10% or more. Searching 26 crossings in all coordinates changed their barriers by about 20% of their mean, and lowered 5 by over 0.1 eV. In a small cell, VASP's HSE06 repeated 172 sums of the two relaxation energies to 0.3% of their mean in the wider gaps, and to 0.5% in the narrower. In one more it ended in another electronic state, and was 55% higher. A barrier that rests on an extended curve is rough. Searching 47 defects again, with three times the random moves, found a state that was over 0.1 eV lower at 5 of their 154 stable charges (3%), all in oxides.", "definitions": "Q is the mass-weighted distance along the straight line from the higher charge's minimum (x = 0) to the lower's (x = 1). A charge's relaxation energy is its energy at the other's structure above its own minimum. Its phonon energy is from the cell's curvature along Q about that minimum, and its Huang–Rhys factor counts the phonons in its relaxation. A barrier on the curves is the least classical energy at which the two states meet, with the carrier at its band's edge. Tunnelling or a crossing off the line can make a real activation energy far lower, and a repulsive centre's field adds to it. Marcus's is (released − λ)²/4λ, for the mean relaxation energy λ, where the two are within twofold. A capture is inverted if it releases more than the final charge's relaxation energy. Light's energies are vertical ones, between the level and that band's edge. They're given where they lie in the gap and both charges keep the carrier on the defect, and don't show that it glows. A width is at half height, for a Gaussian. It takes one vibration along the line for all those in the cell, and so is narrower than they would give wherever soft and stiff ones both take part. A cross-section is for direct capture by many phonons alone, into one final structure, and is the coefficient over √(3kT/m), with the density-of-states mass. It leaves out capture through excited or hydrogen-like states, other vibrations, Auger capture and light, so a real one can be far larger. The carrier is taken to be in its band, though many oxides trap holes by themselves. A host's atom between the sites, with an empty site beside it, has sometimes just swung aside by about 1 Å, with its bonds whole. A small v is a vacancy.", "notes_with_values_in_HSE06_unless_they_name_another_method": ["Some of these results are doubtful; see the notes after them."], "band_gap_eV": {"HSE06": 7.82, "DD-r²SCAN": 10.58, "HISS": 8.97, "r²SCAN": 6.61}, "level_above_valence_band_eV": {"HSE06": 1.04, "DD-r²SCAN": 2.88, "HISS": 1.73, "r²SCAN": 0.23}, "distance_between_the_minima_u½Å": {"HSE06": 6.46, "DD-r²SCAN": 5.36, "HISS": 5.52, "r²SCAN": 6.44}, "longest_move_of_an_atom_Å": {"HSE06": 0.51, "DD-r²SCAN": 0.42, "HISS": 0.43, "r²SCAN": 0.5}, "part_of_each_relaxation_energy_from_ions_beyond_the_cell_eV": 0.33, "states": [{"charge": 1, "net_spin_μB": 2, "structure_in_HSE06": "One Y lies between the sites, with 7 O at 1.99 to 2.75 Å. A 4-fold site of Si is empty, 1.71 Å from the Y.", "relaxation_is_a_rough_one_from_an_extended_curve_in": "r²SCAN", "relaxation_energy_eV": {"HSE06": 1.2, "DD-r²SCAN": 1.8, "HISS": 1.7, "r²SCAN": 0.8}, "phonon_energy_meV": {"HSE06": 18, "DD-r²SCAN": 21, "HISS": 20, "r²SCAN": 14}, "Huang_Rhys_factor": {"HSE06": 52.0, "DD-r²SCAN": 73.0, "HISS": 70.0, "r²SCAN": 37.0}}, {"charge": 0, "net_spin_μB": 1, "structure_in_HSE06": "One Y lies between the sites, with 7 O at 2.01 to 2.99 Å. A 4-fold site of Si is empty, 1.27 Å from the Y.", "relaxation_energy_eV": {"HSE06": 1.8, "DD-r²SCAN": 1.99, "HISS": 1.95, "r²SCAN": 1.22}, "phonon_energy_meV": {"HSE06": 21, "DD-r²SCAN": 26, "HISS": 25, "r²SCAN": 16}, "Huang_Rhys_factor": {"HSE06": 73.0, "DD-r²SCAN": 67.0, "HISS": 68.0, "r²SCAN": 58.0}}], "electron_capture": {"reaction": "Y_Si(+1) + e⁻ → Y_Si(0)", "centre": "attractive", "energy_released_eV": {"HSE06": 6.78, "DD-r²SCAN": 7.7, "HISS": 7.25, "r²SCAN": 6.38}, "barrier_rests_on_an_extended_curve_in": "HSE06, DD-r²SCAN, HISS and r²SCAN", "barrier_on_the_curves_eV": {"HSE06": "over 2.5", "DD-r²SCAN": "over 2.5", "HISS": "over 2.5", "r²SCAN": "over 2.5"}, "Marcus's_barrier_eV": {"HSE06": "over 2.5", "DD-r²SCAN": "over 2.5", "HISS": "over 2.5", "r²SCAN": "over 2.5"}, "emitted_light_eV": {"HSE06": 4.98, "DD-r²SCAN": 5.72, "HISS": 5.3, "r²SCAN": 5.16}, "its_width_at_0_K_eV": {"HSE06": 0.58, "DD-r²SCAN": 0.63, "HISS": 0.62, "r²SCAN": 0.54}, "absorbed_light_that_frees_the_carrier_eV": {"DD-r²SCAN": 9.5, "HISS": 8.95}, "doubts_on_the_cross_section": "In HSE06 the capture releases over three times its relaxation energy, where one vibration gives far too little, and other routes usually take over. An attractive centre often captures much faster through its hydrogen-like states.", "direct_multiphonon_cross_section_at_300_K_cm²": {"HSE06": "under 1e-24", "DD-r²SCAN": "under 1e-24", "HISS": "under 1e-24", "r²SCAN": "under 1e-24"}, "in_HSE06": {"coupling_eV_per_u½Å": 0.011, "coupling_taken_at": "Y_Si(+1)", "Sommerfeld_factor_at_300_K": 25.0}}, "hole_capture": {"reaction": "Y_Si(0) + h⁺ → Y_Si(+1)", "centre": "neutral", "energy_released_eV": {"HSE06": 1.04, "DD-r²SCAN": 2.88, "HISS": 1.73, "r²SCAN": 0.23}, "barrier_rests_on_an_extended_curve_in": "HSE06, DD-r²SCAN and r²SCAN", "barrier_on_the_curves_eV": {"HSE06": 0.02, "HISS": 0.0}, "Marcus's_barrier_eV": {"HSE06": 0.04, "DD-r²SCAN": 0.13, "HISS": 0.0, "r²SCAN": 0.15}, "emitted_light_eV": {"DD-r²SCAN": 1.08}, "its_width_at_0_K_eV": {"DD-r²SCAN": 0.62}, "absorbed_light_that_frees_the_carrier_eV": {"HSE06": 2.84, "DD-r²SCAN": 4.86, "HISS": 3.68, "r²SCAN": 1.44}, "doubts_on_the_cross_section": "The coupling along the line is very weak, as it is where symmetry forbids it, so other vibrations, or a band just past the edge, may carry the capture.", "direct_multiphonon_cross_section_at_300_K_cm²": {"HSE06": 1.3e-15, "DD-r²SCAN": 1e-17, "HISS": 1.4e-15, "r²SCAN": 3.8e-17}, "its_range_among_the_hybrids_in_decades": 2.1, "in_HSE06": {"coupling_eV_per_u½Å": 0.0033, "coupling_taken_at": "Y_Si(+1)", "Sommerfeld_factor_at_300_K": 1.0, "coefficient_at_300_K_cm³_per_s": 7.3e-09, "cross_section_cm²": {"150 K": 1.9e-15, "450 K": 1e-15}, "its_activation_energy_near_300_K_eV": -0.02}}, "agreement_between_methods": {"the_level_lies": {"in the gap's lower half": "HSE06, DD-r²SCAN, HISS and r²SCAN"}, "the_lower_barrier_on_the_curves_is": {"the hole's": "HSE06, DD-r²SCAN, HISS and r²SCAN"}, "the_electron's_capture_is": {"inverted": "HSE06, DD-r²SCAN, HISS and r²SCAN"}, "the_hole's_capture_is": {"not inverted": "HSE06 and r²SCAN", "inverted": "DD-r²SCAN and HISS"}, "range_of_λ_among_the_hybrids_as_percent_of_its_mean": 23}, "atoms_in_HSE06": {"orbital_that_takes_the_carrier": "By Löwdin's projections at x = 0.4 and one k-point, which can make like atoms differ, it has 73% on O2 (mostly p) and 10% on O8 (mostly p), and 1% on the half of the atoms that is furthest from the defect.", "bonds_and_near_distances_that_change_most_Å_from_+1_to_0": ["O7–Y1 2.750 → 3.489", "O1–Y1 3.245 → 2.659", "O2–Y1 2.382 → 2.058", "O6–Y1 2.689 → 2.987", "O5–Y1 2.449 → 2.736", "Si1–O2 1.670 → 1.569"], "columns": "atom | place at x = 0, in Å from the defect's middle | move to x = 1, in Å | moments at x = 0 and 1, in μB | Bader charges likewise", "nearest_atoms": ["Y1 | 0.43 0.65 -0.35 | -0.18 -0.47 0.00 | 0.01 0.00 | 2.30 2.28", "O1 | -1.53 -1.30 1.33 | 0.06 0.31 -0.03 | 0.88 0.81 | -0.86 -0.91", "O2 | -0.16 -1.52 -1.15 | -0.04 -0.11 -0.08 | 0.81 0.00 | -0.91 -1.56", "O3 | 1.32 -0.37 1.12 | 0.11 0.19 0.13 | 0.01 0.00 | -1.54 -1.57", "O4 | -1.60 0.87 -0.08 | -0.03 0.17 0.02 | 0.05 0.09 | -1.51 -1.51", "O5 | 2.15 2.34 -0.81 | -0.14 -0.10 0.09 | 0.00 0.00 | -1.67 -1.68", "O6 | -0.89 1.97 -2.29 | -0.08 -0.01 -0.12 | 0.00 0.00 | -1.68 -1.68", "O7 | 0.81 2.88 1.21 | 0.11 0.20 0.24 | 0.00 0.00 | -1.67 -1.68", "Si1 | 0.66 -2.92 -1.52 | -0.01 0.02 -0.06 | 0.03 0.00 | 3.33 3.33", "O8 | 1.58 -2.29 -2.69 | 0.13 -0.17 -0.07 | 0.09 0.00 | -1.62 -1.67"]}, "curves_in_HSE06": {"columns": "x | Q in u½Å | the cell's energy in eV above its own minimum, of Y_Si(+1) | of Y_Si(0). Brackets mark a point that the curve leaves out, as one charge's electrons are changing their state there or before it, and a dash one that wasn't obtained.", "points": ["-0.99 | -6.41 | 2.660 | –", "-0.78 | -5.05 | 1.449 | (4.713)", "-0.56 | -3.60 | 0.645 | 3.477", "-0.33 | -2.12 | 0.195 | 2.507", "0.00 | 0.00 | 0.000 | 1.468", "0.20 | 1.29 | 0.055 | 0.983", "0.40 | 2.58 | 0.200 | 0.591", "0.60 | 3.87 | 0.413 | 0.285", "0.80 | 5.17 | 0.660 | 0.078", "1.00 | 6.46 | (0.868) | 0.000", "1.27 | 8.23 | (1.126) | 0.184", "1.49 | 9.59 | – | 0.629", "1.70 | 10.99 | – | 1.422", "1.92 | 12.41 | – | 2.617"]}, "host_crystal": {"primitive_cell_Å": ["4.9192 0.0000 0.0000", "-2.4596 4.2602 0.0000", "0.0000 0.0000 5.4160"], "supercell_matrix": [[-2, 1, 0], [-2, -3, 0], [2, 1, 2]], "nearest_image_Å": 13, "means_over_directions_in_r²SCAN": {"optical_permittivity": 2.4, "static_permittivity": 4.5, "mean_longitudinal_optical_phonon_meV": 124}, "masses_of_one_band_and_valley_in_HSE06": {"electron": {"density_of_states": 0.49, "harmonic_mean": 0.49}, "hole": {"density_of_states": 4.2, "harmonic_mean": 3.0}}}, "notes_on_the_results": {"notes_with_values_in_HSE06_unless_they_name_another_method": ["In Y_Si(+1), Y has left its site.", "The search for starts, in HSE06 or r²SCAN, met a state a little under its own lowest Y_Si(+1), at this charge or another, in which the host had rearranged further or another defect had formed. That state wasn't taken as a start.", "In Y_Si(0), Y has left its site.", "When the lowest Y_Si(0) was given a hole, it relaxed to a state 0.24 eV above the lowest Y_Si(+1).", "In HSE06 the carrier changes its orbital on the defect between the minima. The curves keep to one orbital, so barriers beyond that change are less sure.", "A level that involves a strongly relaxed state can depend on the cell. "]}, "run_times": ["HSE06 relaxation and search for lower electronic states in our DFT code, 4 runs (144 atoms): 26 to 35 s each on one H200.", "HSE06 in our DFT code: both charges' relaxations, the points of both curves, and the searches for lower electronic states (144 atoms): 192 s on one H200.", "HSE06 relaxation of the perfect supercell, and band edges in the primitive cell, in our DFT code (144 atoms): 15 s on one H200.", "HSE06 electron–phonon couplings with the band edges in our DFT code (144 atoms): 149 s on one H200.", "DD-r²SCAN in our DFT code: both charges' relaxations, the points of both curves, and the searches for lower electronic states (144 atoms): 371 s on one H200.", "DD-r²SCAN relaxation of the perfect supercell, and band edges in the primitive cell, in our DFT code (144 atoms): 14 s on one H200.", "HISS in our DFT code: both charges' relaxations, the points of both curves, and the searches for lower electronic states (144 atoms): 309 s on one H200.", "HISS relaxation of the perfect supercell, and band edges in the primitive cell, in our DFT code (144 atoms): 24 s on one H200.", "r²SCAN in our DFT code: both charges' relaxations, the points of both curves, and the searches for lower electronic states (144 atoms): 804 s on 32 vCPUs (AMD EPYC).", "r²SCAN relaxation of the perfect supercell, and band edges in the primitive cell, in our DFT code (144 atoms): 10 s on 32 vCPUs (AMD EPYC)."]}